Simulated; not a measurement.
{"formula": "BaOsO4Br", "space_group": "C2/m", "property": "relaxed structure and formation energy", "method": {"name": "r²SCAN+rVV10", "program": "dft"}, "notes": ["A learned potential took the relaxation's first steps, and DFT finished it. No distortion of lower symmetry was looked for, except any that an order of spins or orbitals brings, so the crystal may be unstable against one.", "The values with spin–orbit coupling rest on a further run, with no atom moved and the spins started along c. All the others leave it out.", "The hull is built from a list of measured and predicted phases of these elements, in the same method. Most of those were relaxed by a learned potential and then loosely by DFT, which in a few left the potential's cell as it was.", "In our tests the cohesive energies of 22 transition metals missed by 0.4 eV per atom on average, and a compound carries its elements' errors in proportion.", "A label such as O1 counts that element's sites, in the structure's order.", "The formation energy is relative to bcc Ba, hcp Os, O₂ molecules and solid Br₂.", "Our list of phases has no other structure of this formula, so none was compared.", "Its gap is called direct or indirect in the zone of the magnetic cell, which is twice as large as the crystal's primitive cell and folds its bands.", "r²SCAN+rVV10 can choose the wrong magnetic order, or give one to a crystal that really has none."], "caution": "Some of these results are doubtful; see the notes after them.", "structure": {"cell": {"a": 10.418, "b": 7.968, "c": 7.651, "beta": 101.11}, "sites": [["Ba", "4i", 0.2306, 0, 0.1491], ["Os", "4i", 0.3496, 0, 0.733], ["O", "4i", 0.2777, 0, 0.5105], ["O", "4i", 0.4846, 0, 0.2794], ["O", "8j", 0.1625, 0.3261, 0.1298], ["Br", "4i", 0.0576, 0, 0.7513]], "relaxed_in": "r²SCAN+rVV10", "before_relaxation": {"source": "a calculated one from the Alexandria database", "space_group": "C2/m", "cell": {"a": 11.368, "b": 8.263, "c": 7.724, "beta": 104.04}, "sites": [["Ba", "4i", 0.2179, 0, 0.1395], ["Os", "4i", 0.3695, 0, 0.7435], ["O", "4i", 0.3055, 0, 0.5127], ["O", "4i", 0.4715, 0, 0.2154], ["O", "8j", 0.1765, 0.3298, 0.1493], ["Br", "4i", 0.0344, 0, 0.755]]}}, "values": {"formation_energy_eV_per_atom": -1.66, "energy_above_hull_meV_per_atom": 97, "cohesive_energy_eV_per_atom": 5.05, "band_gap_eV": 0.47, "gap_is_direct": false, "least_direct_gap_eV": 0.49, "density_g_per_cm3": 5.03, "volume_Å3_per_atom": 22.26, "magnetic_order": "antiferromagnetic", "kind_of_order_is_decided_in_this_method": true, "net_moment_μB_per_formula_unit": 0.0, "formation_energy_with_spin_orbit_eV_per_atom": -1.66, "band_gap_with_spin_orbit_eV": 0.47, "dimensions_of_bonding": 3, "is_polar": false, "nearest_neighbours_Å": {"Os–O": 1.72, "Ba–O": 2.64, "Os–Br": 3.07}, "neighbours": {"Ba": "6 O at 2.64 to 2.94 Å and 2 Br at 3.22 and 3.24 Å", "Os": "4 O (1 at 1.72, 1 at 1.75 and 2 at 1.76 Å) and 1 Br at 3.07 Å", "O1": "1 Os at 1.72 Å and 1 Ba at 2.71 Å", "O2": "1 Os at 1.75 Å and 1 Ba at 2.64 Å", "O3": "1 Os at 1.76 Å and 2 Ba at 2.69 and 2.94 Å", "Br": "1 Os at 3.07 Å and 2 Ba at 3.22 and 3.24 Å"}, "shortest_distances_of_other_pairs_Å": {"Ba–Os": 3.63}, "lowest_mixture_of_other_formulas": [{"formula": "OsO4", "space_group": "C2/c", "share_of_atoms": 0.357, "formation_energy_eV_per_atom": -1.022, "structure_is_from": "the Materials Project"}, {"formula": "BaBr2", "space_group": "Pnma", "share_of_atoms": 0.214, "formation_energy_eV_per_atom": -2.556, "structure_is_from": "the Materials Project"}, {"formula": "BaOs2O6", "space_group": "P-1", "share_of_atoms": 0.214, "formation_energy_eV_per_atom": -1.751, "structure_is_by_analogy": true}, {"formula": "Ba2OsO6", "space_group": "P-3m1", "share_of_atoms": 0.214, "formation_energy_eV_per_atom": -2.189, "structure_is_from": "our own calculations"}], "energy_above_that_mixture_meV_per_atom": 97}, "notes_on_the_results": {"notes": ["The crystal's relaxation moved far from the starting structure.", "Through its 6 O and 2 Br, Ba shares a face with 1 Os, edges with 3 Ba, and corners with 5 Os. Through its 4 O and 1 Br, Os shares a face with 1 Ba, and corners with 5 Ba.", "In r²SCAN+rVV10, a gap as narrow as this crystal's is often half the real one, or less."], "on_the_method": {"known_error": "On compounds with a large volume per atom in our tests, it missed measured formation enthalpies by 0.06 eV per atom and volumes by 1.7% on average. Its competing phases and elements may have used any of our builds. Put on one zero, their energies agreed within 0.13 meV per atom in nine of ten, but about one magnetic run in fifty ended in another state."}}, "run_times": {"relaxation_and_ground_state": ["The learned potential PET-MAD, first guess at the structure, which DFT may not use (14 atoms): 17 s on 4 vCPUs (AMD EPYC).", "r²SCAN+rVV10 single point, 2 runs (14 atoms): 19 s (48 k-points, light settings) and 22 s (32 k-points, spin-polarised) on 4 vCPUs (Intel Xeon).", "r²SCAN+rVV10 single point, 27 runs (spin-polarised): from 7 s (14 atoms, 48 k-points, light settings) to 37 s (28 atoms, 32 k-points, light settings) on 16 vCPUs, summing to 7.8 min.", "r²SCAN+rVV10 relaxation, 3 runs (14 atoms, spin-polarised): from 14 s (64 k-points, 2 steps) to 77 s (135 k-points, 14 steps) on 16 vCPUs (Intel Xeon), summing to 2.8 min.", "r²SCAN+rVV10 single point with band energies, 3 runs (28 atoms, spin-polarised): from 21 s (24 k-points, bands at 14 k-points) to 1.7 min (72 k-points, bands at 143 k-points) on 16 vCPUs (Intel Xeon), summing to 3.0 min.", "r²SCAN+rVV10+SOC single point with band energies (28 atoms, 24 k-points, bands at 14 k-points): 60 s on 16 vCPUs (Intel Xeon).", "Together these used 4.0 vCPU-hours."]}}